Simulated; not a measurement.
{"formula": "Ag2GaBS4", "space_group": "I-4", "property": "spin–orbit splittings at the band edges", "method": {"name": "r²SCAN with spin–orbit coupling", "program": "dft", "known_error": "In our tests on 11 semiconductors with no atom heavier than tellurium, r²SCAN's split-off energies were typically 5% under the measured ones (in Carrier and Wei, arXiv:cond-mat/0403409), while its gaps are usually too narrow, and its spin splittings have had only one test against measurement (Sakano et al., arXiv:1205.3005)."}, "notes": ["The bands, and so the gap, were made self-consistent with spin–orbit coupling, with no atom moved.", "Coordinates of k are in the reciprocal axes of the conventional cell.", "The remaining notes are on the crystal's structure and ground state.", "r²SCAN puts Cu's and Ag's filled d levels too high, so such a compound's gap is typically 0.6 to 1.1 eV too narrow, and can close."], "structure": {"cell": {"a": 5.612, "c": 9.538}, "sites": [["Ag", "2a", 0, 0, 0], ["Ag", "2c", 0, 0.5, 0.25], ["Ga", "2b", 0, 0, 0.5], ["B", "2d", 0, 0.5, 0.75], ["S", "8g", 0.1852, 0.2802, 0.637]], "relaxed_in": "r²SCAN", "starting_structure": "a calculated one from the Alexandria database"}, "values": {"r²SCAN_gap_without_the_coupling_eV": 2.11, "r²SCAN_gap_with_the_coupling_eV": 2.09, "valence_top_at": "near k = (0.58, 0.03, 0)", "conduction_bottom_at": "Γ", "valence_spin_splitting_meV": 20, "conduction_spin_splitting_meV": 0, "conduction_spin_splitting_coefficient_α_eV_Å": "under 0.05"}, "ground_state": {"method": "r²SCAN", "program": "dft", "energy_above_hull_meV_per_atom": 20, "magnetic_order": "none"}, "notes_on_the_results": {"notes": ["Without the coupling, neither edge is a threefold level that lies clear of the other bands, so no split-off energy is given.", "Spins at the valence edge: the band's two branches lie 20 meV apart. The edge is a valley away from the k-points at which time reversal makes them meet, so it has no Rashba coefficient. Of such points the band comes nearest to the edge at the zone-boundary point k = (0.5, 0, 0.5), 159 meV lower, near which its branches part by 2αk, with α of 0.23 eV Å along [3 0 1], 0.07 roughly along [3 −2 −3], and next to nothing at right angles to both.", "Spins at the conduction edge: the band's two branches lie within 1 meV of each other. Near Γ they have no splitting that is linear in k, or one with a coefficient under 0.05 eV Å."]}, "run_times": {"this_property": ["r²SCAN+SOC single point with band energies (8 atoms, 4×4×4 k-mesh, with a search for the band edges): 56 s on 16 vCPUs (AMD EPYC)."]}}